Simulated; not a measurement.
{"formula": "BaIn3Ge", "space_group": "I4mm", "property": "relaxed structure and formation energy", "method": {"name": "r²SCAN", "program": "dft", "known_error": "On alloys and other crystals with few anions or none in our tests, it missed measured formation enthalpies by 0.05 eV per atom and volumes by 1.5% on average. Its competing phases and elements may have used any of our builds. Put on one zero, their energies agreed within 0.13 meV per atom in nine of ten, but about one magnetic run in fifty ended in another state."}, "notes": ["A learned potential took the relaxation's first steps, and DFT finished it. No distortion of lower symmetry was looked for, except any that an order of spins or orbitals brings, so the crystal may be unstable against one.", "The hull is built from a list of measured and predicted phases of these elements, in the same method. Most of those were relaxed by a learned potential and then loosely by DFT, which in a few left the potential's cell as it was.", "The states at the Fermi level are averaged over about 0.1 eV.", "A label such as In1 counts that element's sites, in the structure's order.", "The formation energy is relative to bcc Ba, tetragonal In and diamond Ge.", "Our list of phases has no other structure of this formula, so none was compared."], "values": {"formation_energy_eV_per_atom": -0.433, "energy_above_hull_meV_per_atom": 47, "cohesive_energy_eV_per_atom": 3.06, "band_gap_eV": 0.0, "states_at_fermi_level_per_eV_per_atom": 0.23, "unenhanced_sommerfeld_coefficient_mJ_per_K2_per_mol_of_atoms": 0.55, "density_g_per_cm3": 6.41, "volume_Å3_per_atom": 28.7, "magnetic_order": "none", "dimensions_of_bonding": 3, "is_polar": true, "nearest_neighbours_Å": {"In–Ge": 2.7, "Ba–In": 3.7}, "neighbours": {"Ba": "12 In (4 at 3.70, 4 at 3.83 and 4 at 3.84 Å) and 4 Ge at 3.84 Å [1 more Ge at 4.21 Å]", "In1": "1 Ge at 2.70 Å, 4 In at 2.97 Å and 4 Ba at 3.83 Å", "In2": "2 Ge at 2.87 Å, 2 In at 2.97 Å and 4 Ba (2 at 3.70 and 2 at 3.84 Å) [4 more In at 3.59 Å]", "Ge": "5 In (1 at 2.70 and 4 at 2.87 Å) and 4 Ba at 3.84 Å [1 more Ba at 4.21 Å]"}, "lowest_mixture_of_other_formulas": [{"formula": "BaIn4", "space_group": "I4/mmm", "share_of_atoms": 0.75, "formation_energy_eV_per_atom": -0.513, "structure_is_from": "the Materials Project"}, {"formula": "BaGe2", "space_group": "Pnma", "share_of_atoms": 0.15, "formation_energy_eV_per_atom": -0.631, "structure_is_from": "the Materials Project"}, {"formula": "Ge", "share_of_atoms": 0.1}], "energy_above_that_mixture_meV_per_atom": 47}, "structure": {"cell": {"a": 5.077, "c": 11.135}, "sites": [["Ba", "2a", 0, 0, 0], ["In", "2a", 0, 0, 0.3792], ["In", "4b", 0, 0.5, 0.2415], ["Ge", "2a", 0, 0, 0.6218]], "relaxed_in": "r²SCAN", "before_relaxation": {"source": "a calculated one from the Alexandria database", "space_group": "Imm2", "cell": {"a": 4.922, "b": 5.302, "c": 11.375}, "sites": [["Ba", "2a", 0, 0, 0], ["In", "2a", 0, 0, 0.3815], ["In", "2b", 0, 0.5, 0.2508], ["In", "2b", 0, 0.5, 0.7356], ["Ge", "2a", 0, 0, 0.6219]]}}, "notes_on_the_results": {"notes": ["The crystal's relaxation began in space group Imm2 with 5 atoms in the primitive cell, and ended within 0.03 Å of the higher symmetry of space group I4mm.", "No moments survive from a start with parallel spins."]}, "run_times": {"relaxation_and_ground_state": ["The learned potential PET-MAD, first guess at the structure, which DFT may not use (5 atoms): 12 s on 4 vCPUs (AMD EPYC).", "r²SCAN single point, 3 runs (5 atoms): from 9 s (64 k-points, spin-polarised) to 14 s (240 k-points, spin-polarised, light settings) on 4 vCPUs (AMD EPYC), summing to 32 s.", "r²SCAN relaxation (5 atoms, 256 k-points, 7 steps): 21 s on 4 vCPUs (AMD EPYC).", "r²SCAN relaxation (5 atoms, 600 k-points, 8 steps): 19 s on 16 vCPUs (AMD EPYC).", "r²SCAN single point with band energies (5 atoms, 400 k-points, bands at 153 k-points): 25 s on 4 vCPUs (AMD EPYC).", "Together these used 11 vCPU-minutes."]}}